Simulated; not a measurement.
{"formula": "Lu3TaO7", "space_group": "Pnma", "property": "relaxed structure and formation energy", "method": {"name": "r²SCAN", "program": "dft", "known_error": "On oxides and halides in our tests, it missed measured formation enthalpies by 0.07 eV per atom and volumes by 1% on average. Its competing phases and elements may have used any of our builds. Put on one zero, their energies agreed within 0.13 meV per atom in nine of ten, but about one magnetic run in fifty ended in another state."}, "notes": ["A learned potential took the relaxation's first steps, and DFT finished it. No distortion of lower symmetry was looked for, except any that an order of spins or orbitals brings, so the crystal may be unstable against one.", "The values with spin–orbit coupling rest on a further run, with no atom moved. All the others leave it out.", "The hull is built from a list of measured and predicted phases of these elements, in the same method. Most of those were relaxed by a learned potential and then loosely by DFT, which in a few left the potential's cell as it was.", "In our tests the cohesive energies of 22 transition metals missed by 0.4 eV per atom on average, and a compound carries its elements' errors in proportion.", "A label such as Lu1 counts that element's sites, in the structure's order.", "The formation energy is relative to hcp Lu (ferromagnetic in r²SCAN, unlike the real metal; the moments lower that metal by about 25 meV per Lu atom), bcc Ta and O₂ molecules.", "The relaxed crystal is itself among the listed phases, one from the Materials Project.", "In a wide-gap oxide of Ti, V, Nb, Ta, Mo or W, the gap in r²SCAN is typically 0 to 15% below the measured edge of absorption, by our tests.", "With spin–orbit coupling a gap in r²SCAN is usually too narrow, so it needn't be nearer the real one than the gap without."], "caution": "Some of these results are doubtful; see the notes after them.", "values": {"formation_energy_eV_per_atom": -3.647, "energy_above_hull_meV_per_atom": 31, "cohesive_energy_eV_per_atom": 7.36, "band_gap_eV": 3.93, "gap_is_direct": true, "least_direct_gap_eV": 3.93, "density_g_per_cm3": 9.72, "volume_Å3_per_atom": 12.7, "magnetic_order": "none", "formation_energy_with_spin_orbit_eV_per_atom": -3.641, "band_gap_with_spin_orbit_eV": 3.81, "least_direct_gap_with_spin_orbit_eV": 3.81, "dimensions_of_bonding": 3, "is_polar": false, "nearest_neighbours_Å": {"Ta–O": 1.91, "Lu–O": 2.19}, "neighbours": {"Lu1": "6 O (2 at 2.25, 2 at 2.29 and 2 at 2.35 Å) [distorted LuO₆ trigonal prism]", "Lu2": "7 O at 2.19 to 2.54 Å [distorted LuO₇ pentagonal bipyramid; 1 more O at 3.31 Å]", "Ta": "6 O at 1.91 to 2.03 Å [TaO₆ octahedron, angles 80 to 100°]", "O1": "2 Ta at 1.93 and 1.97 Å (138° apart) and 2 Lu at 2.54 Å", "O2": "1 Ta at 2.03 Å and 3 Lu (1 at 2.22, 1 at 2.25 and 1 at 2.38 Å)", "O3": "1 Ta at 1.91 Å and 2 Lu at 2.20 and 2.34 Å", "O4": "4 Lu at 2.19 to 2.35 Å"}, "shortest_distances_of_other_pairs_Å": {"Lu–Ta": 3.36, "Lu–Lu": 3.51, "Ta–Ta": 3.64}, "lowest_mixture_of_other_formulas": [{"formula": "LuTaO4", "space_group": "P2/c", "share_of_atoms": 0.545, "formation_energy_eV_per_atom": -3.525, "structure_is_from": "the Materials Project"}, {"formula": "Lu2O3", "space_group": "Ia-3", "share_of_atoms": 0.455, "formation_energy_eV_per_atom": -3.86, "structure_is_from": "the Materials Project"}], "energy_above_that_mixture_meV_per_atom": 31}, "structure": {"cell": {"a": 7.274, "b": 10.344, "c": 7.428}, "sites": [["Lu", "4c", 0.0177, 0.25, 0.2015], ["Lu", "8d", 0.2483, 0.021, 0.5322], ["Ta", "4c", 0.0024, 0.25, 0.7496], ["O", "4c", 0.2489, 0.25, 0.6552], ["O", "8d", 0.0401, 0.1239, 0.9558], ["O", "8d", 0.0433, 0.6082, 0.4098], ["O", "8d", 0.2405, 0.6158, 0.7681]], "relaxed_in": "r²SCAN", "before_relaxation": {"source": "a calculated one from the Materials Project", "space_group": "Pnma", "cell": {"a": 7.342, "b": 10.399, "c": 7.412}, "sites": [["Lu", "4c", 0.0124, 0.25, 0.2047], ["Lu", "8d", 0.2485, 0.0188, 0.5307], ["Ta", "4c", 0.0007, 0.25, 0.7472], ["O", "4c", 0.249, 0.25, 0.6595], ["O", "8d", 0.0371, 0.1231, 0.956], ["O", "8d", 0.041, 0.611, 0.4214], ["O", "8d", 0.2456, 0.6156, 0.7692]]}}, "notes_on_the_results": {"notes": ["Through its 6 O, Lu1 shares edges with 6 Lu and 1 Ta, and corners with 4 Lu (Lu–O–Lu 116 to 118°). Through its 7 O, Lu2 shares edges with 4 Lu and 2 Ta, and corners with 5 Lu and 2 Ta. Through its 6 O, Ta shares edges with 5 Lu, and corners with 4 Lu and 2 Ta (Ta–O–Ta 138°).", "Another structure of this formula, one built by analogy with a form of Er₃TaO₇, in space group P-1, lies 22 meV per atom below the crystal. That structure has a formation energy of −3.669 eV per atom and 12.7 Å³ per atom, and is listed with 22 atoms in its primitive cell. On its own mesh of k-points, that structure's gap is 3.8 eV in r²SCAN.", "No moments survive from a start with parallel spins.", "The band gap is direct, at Γ. The conduction bands are as low at a point near k = (0, 0.22, 0.25), to within 0.01 eV. Here k is in the reciprocal axes of the conventional cell.", "Its band edges weren't searched for again with spin–orbit coupling, so its gap with that may be too wide."]}, "run_times": {"relaxation_and_ground_state": ["The learned potential PET-MAD, first guess at the structure, which DFT may not use (44 atoms): 15 s on 4 vCPUs (AMD EPYC).", "r²SCAN single point, 2 runs (44 atoms): 34 s (72 k-points) and 50 s (24 k-points, spin-polarised) on 16 vCPUs (Intel Xeon).", "r²SCAN single point (44 atoms, 18 k-points): 31 s on 4 vCPUs (Intel Xeon).", "r²SCAN relaxation (44 atoms, 24 k-points, 6 steps): 14 s on 16 vCPUs (AMD EPYC).", "r²SCAN single point with band energies, 2 runs (44 atoms, 24 k-points): 27 s (bands at 18 k-points) and 38 s (bands at 43 k-points) on 16 vCPUs (Intel Xeon).", "r²SCAN+SOC single point with band energies (44 atoms, 18 k-points, bands at 13 k-points): 2.0 min on 16 vCPUs (Intel Xeon).", "Together these used 78 vCPU-minutes."]}}